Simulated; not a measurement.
{"formula": "Rb2InNp3O12", "space_group": "C2/m", "property": "Mössbauer parameters", "of": {"nucleus": "237Np"}, "method": {"name": "r²SCAN", "program": "dft", "known_error": "In our tests its isomer shifts missed 6 measured ones by 6 mm/s on average, of a range of 92."}, "notes": ["The parameters are for atoms at rest. They are calculated with harder PAW data than usual. Velocities are for the γ ray of 59.54 keV. They are calculated without the U, on the structure and in the magnetic order that r²SCAN+U gave. The coupling is eQVzz, for the ground level's tabulated quadrupole moment Q of +3886 mb (Stone, IAEA, INDC(NDS)-0833, 2021). A site's number counts its element's sites in the structure's order.", "The isomer shift is against NpAl₂, from the density at the nucleus by a straight line that is fitted to the measured shifts of 6 sites. So few sites, of which only one is in a metal, make the known error itself unsure. The one of Np(VI) was missed by 16 mm/s when it was left out of the fit. We haven't compared this nucleus's calculated couplings with measured ones.", "Spin–orbit coupling is left out, which can move the gradients at and beside In and Np. In our tests it moved some heavy elements' by next to nothing, and Bi's in Bi₂Se₃ by over half.", "The gradients are those of the magnetic state, whose order, uneven filling of the orbitals or slight distortion can give a site a gradient or an asymmetry that the structure's symmetry forbids.", "The remaining notes are on the crystal's structure and ground state.", "The ground state's moments on neptunium are the spins alone, without the orbital moments that spin–orbit coupling brings. The real moments on neptunium, and their order, may be quite different, or they may vanish.", "With spin–orbit coupling a gap in r²SCAN+U is usually too narrow, so it needn't be nearer the real one than the gap without.", "r²SCAN+U can choose the wrong magnetic order, or give one to a crystal that really has none.", "With a U, an order of the f orbitals can distort a crystal far more than it really does."], "caution": "The crystal's structure or ground state is in some doubt; see the notes after the results.", "structure": {"cell": {"a": 12.881, "b": 7.865, "c": 7.612, "beta": 122.05}, "sites": [["Rb", "4i", 0.3905, 0, 0.6534], ["In", "2a", 0, 0, 0], ["Np", "2c", 0, 0, 0.5], ["Np", "4e", 0.25, 0.25, 0], ["O", "4i", 0.0666, 0, 0.3268], ["O", "4i", 0.3177, 0, 0.0705], ["O", "8j", 0.1204, 0.1877, 0.6793], ["O", "8j", 0.129, 0.1988, 0.0669]], "relaxed_in": "r²SCAN+U (U = 1 eV on Np)", "starting_structure": "a calculated one from the Alexandria database"}, "values": {"sites": {"Np1": {"isomer_shift_mm_per_s": -83, "quadrupole_coupling_mm_per_s": null}, "Np2": {"isomer_shift_mm_per_s": -61, "quadrupole_coupling_mm_per_s": null}}, "mean_isomer_shift_mm_per_s": -68}, "ground_state": {"method": "r²SCAN+U", "program": "dft", "energy_above_hull_meV_per_atom": 51, "magnetic_order": "antiferromagnetic"}, "notes_on_the_results": {"notes": ["At Np1 the calculation gives a quadrupole coupling eQVzz of +82.07 mm/s, from Vzz = +41.9 towards a neighbouring O and η = 0.54, with Vzz in 10²¹ V/m².", "At Np2 the calculation gives a quadrupole coupling eQVzz of +69.48 mm/s, from Vzz = +35.5 towards a neighbouring O and η = 0.61, with Vzz in 10²¹ V/m².", "No quadrupole coupling is given as a value, since the f shell may be partly filled, and this calculation can't be relied on for which of its orbitals are filled.", "No hyperfine field is given, since at Np it usually comes mostly from the 5f electrons' orbital moment, which needs spin–orbit coupling.", "The remaining notes are on the crystal's structure and ground state.", "The crystal's relaxation began in space group R-3m with 18 atoms in the primitive cell, and didn't keep that symmetry.", "The electrons with a U may settle in several states, and this is the lowest that a search found in this cell."]}, "run_times": {"this_property": ["r²SCAN single point, 2 runs (18 atoms, spin-polarised): 24 s (3×3×3 k-mesh) and 1.7 min (5×5×5 k-mesh) on 16 vCPUs (Intel Xeon).", "r²SCAN single point with electric field gradients (18 atoms, 5×5×5 k-mesh, spin-polarised, 800 eV cutoff): 92 s on 16 vCPUs (AMD EPYC).", "Together these used 58 vCPU-minutes."]}}